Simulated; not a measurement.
{"formula": "RbNp2Cl6", "space_group": "P-1", "property": "effective masses", "method": {"name": "r²SCAN+rVV10 without spin–orbit coupling or phonons, as the bare bands' conductivity masses, averaged over each edge's carriers at 300 K", "program": "The DFT code and BoltzTraP2 26.3.1"}, "notes": ["A carrier's mass is the harmonic mean over directions.", "The distance to the next band is the least at one k-point, among the states within 0.1 eV of the edge.", "The moments are held in their order, which a real crystal may have lost at 300 K. Another order, even of nearly the same energy, can halve or double a heavy mass.", "Values are capped at 50 mₑ. A heavier mass is only rough, and the interpolation's noise can make it far too light.", "In reality an actinide's 5f bands are much changed by spin–orbit coupling and by correlation, which are left out, so the figures for any edge that is made of them are only a rough guide.", "The remaining notes are on the crystal's structure and ground state.", "A partly filled 5f shell has several states in r²SCAN, and a calculation can end in one that is up to 0.1 eV per atom above the lowest, with another gap and another ranking of the magnetic orders. An order of the 5f electrons can distort a crystal far more here than it really does: in our tests it strained a cubic one by 3.5%.", "The ground state's moments on neptunium are the spins alone, without the orbital moments that spin–orbit coupling brings. The real moments on neptunium, and their order, may be quite different, or they may vanish.", "r²SCAN puts the filled 5f levels of neptunium too high and the empty ones too low, so the real gap may be much wider than r²SCAN's, as it was by 1.5 to 2 eV in our tests of three dioxides.", "r²SCAN+rVV10 can choose the wrong magnetic order, or give one to a crystal that really has none."], "caution": "Some of these results are doubtful; see the notes after them.", "values": {"electron_mass_mₑ": "over 50", "electron_masses_by_direction_mₑ": {"at 9° from c": "over 50", "at 12° from the normal to the ac plane": "over 50", "at 2° from the normal to the bc plane": "over 50"}, "electron_density_of_states_mass_mₑ": 20, "effective_density_of_conduction_states_at_300_K_per_cm3": 2.2e+21, "distance_to_the_next_conduction_band_of_its_spin_eV": 0.03, "hole_mass_mₑ": 13, "hole_masses_by_direction_mₑ": {"at 6° from c": 5.0, "at 8° from the normal to the ac plane": 34, "normal to the bc plane": "over 50"}, "hole_density_of_states_mass_mₑ": 9.1, "effective_density_of_valence_states_at_300_K_per_cm3": 6.9e+20, "distance_to_the_next_valence_band_of_its_spin_eV": 0.33}, "structure": {"cell": {"a": 5.5, "b": 7.326, "c": 7.371, "alpha": 86.43, "beta": 69.6, "gamma": 83.16}, "sites": [["Rb", "1a", 0, 0, 0], ["Np", "2i", 0.4032, 0.5076, 0.3118], ["Cl", "2i", 0.1044, 0.3598, 0.6871], ["Cl", "2i", 0.2805, 0.7881, 0.5854], ["Cl", "2i", 0.4488, 0.2582, 0.0195]], "relaxed_in": "r²SCAN+rVV10", "starting_structure": "a calculated one from the Alexandria database"}, "ground_state": {"method": "r²SCAN+rVV10", "program": "dft", "energy_above_hull_meV_per_atom": 90, "magnetic_order": "antiferromagnetic"}, "notes_on_the_results": {"notes": ["Electrons: 56 mₑ at 9° from c, 92 at 12° from the normal to the ac plane and 430 at 2° from the normal to the bc plane, with a harmonic mean of 97. Their density-of-states mass, with all bands and valleys, is 19.5 mₑ. At the edge's own wavevector, the next band of its spin lies 0.06 eV higher. Among the states within 0.1 eV of the edge, that vertical distance falls to about 0.03 eV.", "Holes: 5.01 mₑ at 6° from c, 33.5 at 8° from the normal to the ac plane and 1600 normal to the bc plane, with a harmonic mean of 13.0. Their density-of-states mass, with all bands and valleys, is 9.12 mₑ. At the edge's own wavevector, the next band of its spin lies 0.45 eV lower. Among the states within 0.1 eV of the edge, that vertical distance falls to about 0.33 eV.", "The gap of these bands, 1.28 eV, is well under HSE06's, 2.24, so their edges may be other states than the real ones, or have other shapes.", "The magnetic cell is twice as large as the crystal's primitive cell. That folds the bands, so the next band can be the same one, brought from another wavevector.", "The remaining notes are on the crystal's structure and ground state.", "The crystal's relaxation began in space group P-31m with 9 atoms in the primitive cell, and didn't keep that symmetry.", "Against the structure on which the magnetic orders were first compared, the lowest one's relaxation strains the crystal by up to 26.4% and shifts atoms by up to 1.21 Å."], "on_the_method": {"known_error": "We have no test on magnets or on bands as narrow as its electrons' and holes', whose masses depend strongly on the functional, and whose real carriers often hop as small polarons."}}, "run_times": {"this_property": ["r²SCAN+rVV10 single point with band energies, 4 runs (18 atoms, 75 k-points, spin-polarised): from 5.2 min (bands at 320 k-points) to 13 min (bands at 139 k-points) on 16 vCPUs, summing to 37 min.", "BoltzTraP2, band interpolation and Boltzmann transport (18 atoms, 18 bands, 160 irreducible k-points): 5 s on 4 vCPUs (AMD EPYC).", "Together these used 9.8 vCPU-hours."]}}